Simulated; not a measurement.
{"formula": "TiFe3C", "space_group": "Pm-3m", "property": "relaxed structure and formation energy", "method": {"name": "r²SCAN", "program": "dft", "known_error": "On magnetic metals in our tests, it missed measured formation enthalpies by 0.08 eV per atom and volumes by 2% on average. Its competing phases and elements may have used any of our builds. Put on one zero, their energies agreed within 0.13 meV per atom in nine of ten, but about one magnetic run in fifty ended in another state."}, "notes": ["A learned potential took the relaxation's first steps, and DFT finished it. No distortion of lower symmetry was looked for, except any that an order of spins or orbitals brings, so the crystal may be unstable against one.", "The hull is built from a list of measured and predicted phases of these elements, in the same method. Most of those were relaxed by a learned potential and then loosely by DFT, which in a few left the potential's cell as it was.", "In our tests the cohesive energies of 22 transition metals missed by 0.4 eV per atom on average, and a compound carries its elements' errors in proportion.", "The states at the Fermi level are averaged over about 0.1 eV.", "Our list of phases has no other structure of this formula, so none was compared.", "r²SCAN puts the magnetic metals Cr, Fe and Co too low in energy beside many of their compounds, so one that has been made can seem unstable, most of all where that element is among its competing phases. In our tests, the formation energies of CoSb, Co₂P, Zr₂Co, HfCo₂, FeGe, FeSi and Cr₃Si lay about 0.1 to 0.2 eV per atom above measured ones, but those of Pt's alloys with Cr or Fe (CrPt₃, FePt, FePt₃ and Fe₃Pt) lay about as far below.", "r²SCAN can give a metal moments that are too large, or that the real one lacks, and can choose the wrong order."], "caution": "Some of these results are doubtful; see the notes after them.", "structure": {"cell": {"a": 3.829}, "sites": [["Ti", "1a", 0, 0, 0], ["Fe", "3c", 0, 0.5, 0.5], ["C", "1b", 0.5, 0.5, 0.5]], "relaxed_in": "r²SCAN", "before_relaxation": {"source": "a calculated one from the Alexandria database", "space_group": "Pm-3m", "cell": {"a": 3.748}, "sites": [["Ti", "1a", 0, 0, 0], ["Fe", "3c", 0, 0.5, 0.5], ["C", "1b", 0.5, 0.5, 0.5]]}}, "values": {"formation_energy_eV_per_atom": -0.044, "energy_above_hull_meV_per_atom": 348, "cohesive_energy_eV_per_atom": 5.3, "band_gap_eV": 0.0, "states_at_fermi_level_per_eV_per_atom": 0.45, "unenhanced_sommerfeld_coefficient_mJ_per_K2_per_mol_of_atoms": 1.07, "density_g_per_cm3": 6.73, "volume_Å3_per_atom": 11.23, "magnetic_order": "ferrimagnetic", "kind_of_order_is_decided_in_this_method": true, "net_moment_μB_per_formula_unit": 1.73, "dimensions_of_bonding": 3, "is_polar": false, "nearest_neighbours_Å": {"Fe–C": 1.91, "Ti–Fe": 2.71}, "neighbours": {"Ti": "12 Fe at 2.71 Å [cuboctahedron]", "Fe": "2 C at 1.91 Å (180° apart), 4 Ti at 2.71 Å and 8 Fe at 2.71 Å", "C": "6 Fe at 1.91 Å [CFe₆ octahedron]"}, "shortest_distances_of_other_pairs_Å": {"Ti–Ti": 3.83}, "lowest_mixture_of_other_formulas": [{"formula": "Fe", "share_of_atoms": 0.6}, {"formula": "TiC", "space_group": "Fm-3m", "share_of_atoms": 0.4, "formation_energy_eV_per_atom": -0.98, "structure_is_from": "the Materials Project"}], "energy_above_that_mixture_meV_per_atom": 348}, "notes_on_the_results": {"notes": ["The formation energy is relative to ω-Ti (lower in r²SCAN than its usual form), ferromagnetic bcc Fe and graphite.", "A non-collinear magnetic order, of which none was calculated, is likely to be lower.", "In its magnetic order, a distortion strains the crystal by up to 0.5%, which is averaged out in the structure that is given."]}, "run_times": {"relaxation_and_ground_state": ["The learned potential PET-OMat, first guess at the structure, which DFT may not use (5 atoms): 11 s on 4 vCPUs (AMD EPYC).", "r²SCAN single point, 7 runs (5 atoms, spin-polarised): from 8 s (9×9×9 k-mesh, light settings) to 32 s (256 k-points) on 4 vCPUs, summing to 91 s.", "r²SCAN relaxation, 3 runs (5 atoms, 686 k-points, spin-polarised): from 10 s (5 steps) to 17 s (6 steps) on 4 vCPUs (Intel Xeon), summing to 39 s.", "r²SCAN relaxation (10 atoms, 7×7×7 k-mesh, spin-polarised, 8 steps): 11 s on 16 vCPUs (Intel Xeon).", "r²SCAN single point, 23 runs: from 5 s (5 atoms, 686 k-points, light settings) to 20 s (10 atoms, 432 k-points, spin-polarised, light settings) on 4 vCPUs, summing to 3.9 min.", "r²SCAN single point with band energies (5 atoms, 1,458 k-points, bands at 322 k-points, spin-polarised): 8 s on 16 vCPUs (AMD EPYC).", "Together these used 30 vCPU-minutes."]}}